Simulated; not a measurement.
{"formula": "IrPdSb", "space_group": "P2_1/m", "property": "Mössbauer parameters", "of": {"nucleus": "121Sb"}, "method": {"name": "r²SCAN", "program": "dft", "known_error": "In our tests its isomer shifts missed 16 measured ones by 0.5 mm/s on average, and its quadrupole couplings missed 83 measured ones of various elements, three of them Sb's, by 10% in the median."}, "notes": ["The parameters are for atoms at rest. Velocities are for the γ ray of 37.13 keV. The coupling is eQVzz, for the ground level's tabulated quadrupole moment Q of −543 mb (Stone, IAEA, INDC(NDS)-0833, 2021).", "The isomer shift is against InSb, from the density at the nucleus by a straight line that is fitted to the measured shifts of 16 sites. In our tests that line put InSb itself at +0.47 mm/s, and not at zero. How well it ranks similar crystals hasn't been tested.", "Spin–orbit coupling is left out, which can move the gradients at and beside Ir and Sb. In our tests it moved some heavy elements' by next to nothing, and Bi's in Bi₂Se₃ by over half."], "values": {"sites": {"Sb": {"isomer_shift_mm_per_s": 1.67, "quadrupole_coupling_mm_per_s": 6.01, "Vzz_1e21_V_per_m2": -13.7, "asymmetry": 0.13, "Vzz_axis": "towards a neighbouring Pd"}}}, "structure": {"cell": {"a": 4.14, "b": 4.051, "c": 6.361, "beta": 96.1}, "sites": [["Ir", "2e", 0.2495, 0.25, 0.4976], ["Pd", "2e", 0.8305, 0.25, 0.8454], ["Sb", "2e", 0.705, 0.25, 0.2373]], "relaxed_in": "r²SCAN", "starting_structure": "a calculated one from the Alexandria database"}, "ground_state": {"method": "r²SCAN", "program": "dft", "energy_above_hull_meV_per_atom": 91, "magnetic_order": "none"}, "notes_on_the_results": {"notes": ["By Löwdin's projections, Sb's valence shell holds 1.59 s and 3.25 p electrons, of which the p orbital along the axis of Vzz holds 1.15 electrons, and the two across it 1.05 each on average. These counts move charge from anions to cations, so they compare only between sites with like neighbours, and to about 0.03 electron. In our tests an imbalance of under 0.2 electron followed the gradient poorly. In a few test crystals an s electron was worth about −19 mm/s of shift, and a p electron +1."]}, "run_times": {"this_property": ["r²SCAN single point with electric field gradients, 2 runs (6 atoms): 12 s (1,664 k-points) and 24 s (3,600 k-points) on 16 vCPUs (AMD EPYC).", "r²SCAN single point (6 atoms, 792 k-points): 27 s on 4 vCPUs (AMD EPYC).", "Together these used 11 vCPU-minutes."]}}